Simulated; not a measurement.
{"material": "amorphous SiO₂/largely crystalline HfO₂ with an oxide layer of 75% P and 25% Ge", "family": "dipole layers between amorphous silica and largely crystalline hafnia", "design": {"dopant": "P", "codopant": "Ge", "share": 25}, "added_cations_1e14_per_cm2": {"Ge": 1.81, "P": 5.44}, "method": "Learned potentials made this structure. NEP89 quenched the two films, and PET-MAD relaxed them, and then, with every mass set to 25 u, melted the middle of the stack at 5000 K, held it at 3200 K for 4.5 ps, cooled it to 1400 K in 9 ps and then to 100 K, and relaxed it. r²SCAN at 500 eV (PAW, Γ point, dipole correction) then relaxed it for up to 12 steps, towards 0.12 eV/Å. Atoms tagged 0 stayed where the potentials put them, and those tagged 2 moved as one body. The undoped stacks' and crystalline oxides' values were calculated beforehand in the DFT code, with the same PAW files. A threshold shift is the vacuum step of a blank, which is the same stack with a layer of HfO₂, less this stack's. In trials with P alone, no chain of bonds joined the silica to the hafnia in 3 of 16 cells. The shift of such a cell is that of two separate faces with the oxide between them, and not of a bonded gate stack.", "check_against_measurements": "This method missed its check: for six elements, differences between mean shifts were 0.32 V off, where 0.25 was allowed and predicting no change gives 0.44. That supports a large change's direction, and not its size. The other quantities are unchecked. No measured shift was compared for Ge. No measured shift was compared for P.", "limits": "There is no silicon channel, gate metal or fixed charge, and the layer was put at the interface by hand. The potentials have no explicit long-range electrostatics. PET-MAD's energies favour large dipoles more than r²SCAN's do, so it probably exaggerates differences between layers. The slab's free faces can set its gap. The melt's height is fixed by an assumed volume for each oxide, which the added thickness mostly repeats.", "note": "This is one small glass. Its step scatters from glass to glass by 0.6 to 1.2 V, depending on the layer, so only the mean of many is a prediction. A state's shares are as the DFT code divides it among the atoms, and another division would give other shares.", "zero_of_the_shifts": "The blank only adds HfO₂ to HfO₂, which should shift nothing, yet its vacuum step lies 0.26 ± 0.05 V from that of the stack with no layer, for an unknown cause. So the zero of these shifts is unsure by about that much, and those from the blank were mostly more negative than the measured ones. This layer's mean shift is negative from the blank and positive from the stack with no layer, so the calculation doesn't show which way it moves a threshold.", "threshold_shift_of_all_cells_V": {"mean": -0.185, "standard_error": 0.107, "cells": 119, "mean_from_the_stack_with_no_layer": 0.08}, "r2SCAN": {"vacuum_step_hafnia_less_silica_eV": -3.147, "slab_gap_eV": 2.377, "highest_filled_state_shares": {"O": 0.95, "Si": 0.05, "Hf": 0.0, "P": 0.0, "Ge": 0.0}, "lowest_empty_state_shares": {"O": 0.45, "Si": 0.0, "Hf": 0.47, "P": 0.01, "Ge": 0.06}, "threshold_shift_V": 2.149, "largest_force_left_eV_per_angstrom": 0.565, "dopants": {"Ge": {"effective_coordination_number": 3.94, "oxygen_bond_angstrom": 1.743, "share_of_its_oxygens_on_Si": 0.0, "share_of_its_oxygens_on_Hf": 0.38}, "P": {"effective_coordination_number": 3.9, "oxygen_bond_angstrom": 1.532, "share_of_its_oxygens_on_Si": 0.0, "share_of_its_oxygens_on_Hf": 0.59}}, "Si_O_Si_bridges": 48, "oxygens_on_one_Si": 1, "O_O_bonds": 0}, "structure_from_the_learned_potentials": {"cell_angstrom": [10.5, 10.5, 30.0], "elements": "O O Si Si Si Si O Si O O O Si O O O O O O O O Si Si Si Si O O O O O O O Si O O O O O O Si O Si O O O Si Si Si Si O O Si Si Si O O O Si O O O O O O Si Si Si O O O O O O Hf O O O Hf O Hf O O Hf Hf O Hf O O O O Hf O Hf Hf O O O O O O O O O O O O O O O O Hf O O Hf Hf O Hf O O O O Hf Hf Hf O Hf Hf Hf Hf O O O O O O Hf O O O O Hf Hf O O Hf P P O O O P O O P P O O O Ge O O O O Ge O P O O O O O O", "tags": "010000111110011101010010010000100010011011011011111011111011000100110000112111222221222122211122112221212111111212222112121212211211222112112121111111111111111111111111111", "positions_angstrom": [[1.488, 1.186, 6.893], [3.83, 1.398, 10.036], [5.208, 3.607, 6.237], [2.001, 6.512, 8.458], [0.108, 1.765, 7.588], [2.524, 10.424, 6.667], [0.281, 3.94, 10.954], [8.138, 1.27, 11.689], [3.617, 3.61, 11.591], [5.784, 8.92, 12.641], [7.036, 2.392, 12.04], [10.142, 4.735, 7.888], [2.964, 9.984, 8.186], [9.736, 9.09, 10.368], [4.719, 9.461, 10.075], [7.884, 10.499, 12.674], [0.076, 7.246, 5.094], [6.777, 5.097, 17.412], [6.92, 10.474, 6.106], [5.024, 6.9, 11.194], [5.449, 0.636, 6.44], [6.545, 5.991, 6.379], [4.282, 5.24, 11.423], [3.738, 6.014, 6.102], [5.057, 3.62, 7.854], [6.636, 3.88, 9.911], [7.717, 6.801, 5.623], [5.443, 2.107, 5.76], [2.614, 6.814, 5.27], [1.752, 9.341, 5.735], [2.161, 7.207, 9.898], [5.653, 4.68, 8.917], [9.348, 0.839, 7.078], [1.266, 7.563, 7.462], [7.235, 8.774, 10.667], [9.539, 5.99, 7.067], [3.376, 6.123, 7.687], [3.226, 8.583, 11.984], [9.492, 4.876, 10.631], [9.103, 8.836, 6.208], [4.758, 8.456, 11.379], [0.216, 1.807, 9.225], [10.342, 3.314, 7.107], [9.663, 1.774, 11.77], [6.862, 3.936, 11.517], [9.23, 7.217, 6.023], [3.299, 2.074, 11.436], [7.375, 8.998, 12.278], [4.38, 5.108, 9.782], [9.114, 4.469, 9.103], [0.345, 2.32, 10.793], [4.172, 0.146, 9.065], [2.279, 7.326, 11.535], [8.326, 4.608, 11.704], [9.763, 6.46, 10.616], [0.824, 7.759, 12.142], [9.871, 7.839, 11.439], [7.96, 9.428, 8.303], [1.702, 1.769, 11.424], [8.023, 0.714, 10.161], [6.523, 4.466, 5.811], [3.907, 4.44, 5.674], [3.986, 0.092, 5.92], [8.288, 9.651, 9.827], [1.427, 7.761, 5.845], [8.323, 10.082, 6.876], [7.219, 6.081, 14.097], [2.885, 5.92, 12.061], [5.176, 6.732, 5.912], [1.083, 5.178, 8.498], [6.45, 5.825, 8.03], [5.37, 0.556, 8.059], [5.964, 9.646, 19.558], [2.93, 2.498, 19.288], [7.48, 4.252, 23.084], [0.275, 0.368, 19.253], [7.374, 6.768, 20.795], [9.154, 2.861, 21.144], [7.481, 8.033, 24.463], [0.486, 6.786, 22.882], [3.981, 4.258, 23.094], [5.732, 5.368, 23.367], [3.979, 8.036, 24.469], [9.223, 5.918, 21.274], [5.731, 0.124, 23.376], [0.481, 4.257, 23.093], [9.231, 1.487, 24.856], [5.514, 7.82, 20.093], [2.23, 1.492, 24.863], [3.981, 2.788, 24.487], [5.731, 1.489, 24.853], [0.576, 6.416, 20.623], [7.322, 2.092, 20.836], [8.786, 9.555, 17.636], [2.231, 9.184, 24.9], [2.231, 3.936, 24.906], [3.803, 1.247, 12.807], [8.689, 8.029, 12.568], [9.227, 3.932, 24.905], [0.484, 9.511, 23.083], [3.973, 1.538, 22.9], [7.674, 8.782, 20.526], [2.229, 6.741, 24.847], [3.578, 1.94, 15.965], [7.479, 1.534, 22.898], [5.744, 7.216, 15.796], [3.78, 7.664, 17.167], [5.496, 2.819, 20.902], [4.042, 10.421, 19.329], [3.286, 3.202, 17.443], [8.112, 0.585, 15.709], [3.969, 6.787, 22.883], [9.277, 9.479, 19.616], [0.483, 8.034, 24.468], [5.733, 9.18, 24.895], [2.231, 0.13, 23.381], [7.481, 9.507, 23.077], [5.795, 5.616, 21.267], [7.374, 3.663, 19.336], [3.979, 9.511, 23.083], [2.075, 9.678, 19.459], [0.481, 2.787, 24.488], [3.648, 0.569, 14.587], [9.232, 6.737, 24.835], [4.016, 1.566, 20.703], [9.231, 5.368, 23.367], [2.23, 5.374, 23.372], [4.007, 6.602, 20.774], [9.315, 0.268, 21.261], [5.734, 3.934, 24.906], [10.386, 9.103, 15.563], [2.123, 0.501, 21.135], [5.729, 6.74, 24.834], [0.483, 1.539, 22.901], [7.481, 2.785, 24.484], [2.262, 5.552, 21.265], [5.794, 0.326, 21.197], [9.23, 9.177, 24.893], [0.378, 4.726, 19.465], [0.155, 1.71, 20.807], [9.232, 0.124, 23.376], [2.762, 8.106, 20.395], [7.479, 6.78, 22.879], [8.789, 1.262, 17.465], [0.1, 3.991, 18.174], [6.699, 3.628, 17.979], [8.267, 7.036, 16.26], [1.824, 10.423, 14.947], [5.888, 9.034, 17.533], [3.112, 6.261, 17.718], [3.349, 5.176, 16.67], [9.644, 4.821, 17.244], [4.983, 8.399, 16.502], [7.19, 7.115, 15.094], [9.912, 2.676, 18.559], [7.495, 8.63, 14.778], [7.592, 0.748, 19.175], [8.328, 5.912, 17.596], [4.514, 9.406, 15.489], [8.415, 6.843, 18.996], [5.671, 4.733, 12.222], [1.293, 3.673, 17.315], [8.669, 9.463, 15.828], [5.249, 3.228, 17.972], [0.919, 10.163, 16.155], [1.708, 9.611, 17.348], [3.957, 5.793, 18.914], [0.148, 0.919, 16.537], [7.492, 2.742, 17.017], [0.297, 8.308, 19.955], [1.727, 6.639, 18.111]]}, "structure_after_r2SCAN": {"cell_angstrom": [10.5, 10.5, 30.0], "elements": "O O Si Si Si Si O Si O O O Si O O O O O O O O Si Si Si Si O O O O O O O Si O O O O O O Si O Si O O O Si Si Si Si O O Si Si Si O O O Si O O O O O O Si Si Si O O O O O O Hf O O O Hf O Hf O O Hf Hf O Hf O O O O Hf O Hf Hf O O O O O O O O O O O O O O O O Hf O O Hf Hf O Hf O O O O Hf Hf Hf O Hf Hf Hf Hf O O O O O O Hf O O O O Hf Hf O O Hf P P O O O P O O P P O O O Ge O O O O Ge O P O O O O O O", "tags": "010000111110011101010010010000100010011011011011111011111011000100110000112111222221222122211122112221212111111212222112121212211211222112112121111111111111111111111111111", "positions_angstrom": [[1.488, 1.186, 6.893], [3.797, 1.408, 9.996], [5.208, 3.607, 6.237], [2.001, 6.512, 8.458], [0.108, 1.765, 7.588], [2.524, 10.424, 6.667], [0.298, 3.94, 10.956], [8.121, 1.296, 11.678], [3.596, 3.522, 11.643], [5.762, 9.029, 12.679], [7.023, 2.404, 12.05], [10.142, 4.735, 7.888], [2.964, 9.984, 8.186], [9.714, 9.095, 10.38], [4.711, 9.471, 10.087], [7.867, 10.544, 12.692], [0.076, 7.246, 5.094], [6.918, 4.004, 16.903], [6.92, 10.474, 6.106], [5.081, 6.902, 11.212], [5.449, 0.636, 6.44], [6.545, 5.991, 6.379], [4.254, 5.133, 11.44], [3.738, 6.014, 6.102], [5.057, 3.62, 7.854], [6.625, 3.871, 9.912], [7.717, 6.801, 5.623], [5.443, 2.107, 5.76], [2.614, 6.814, 5.27], [1.752, 9.341, 5.735], [2.195, 7.209, 9.915], [5.653, 4.68, 8.917], [9.348, 0.839, 7.078], [1.266, 7.563, 7.462], [7.215, 8.778, 10.71], [9.539, 5.99, 7.067], [3.376, 6.123, 7.687], [3.307, 8.562, 12.073], [9.512, 4.878, 10.624], [9.103, 8.836, 6.208], [4.821, 8.44, 11.329], [0.202, 1.805, 9.227], [10.342, 3.314, 7.107], [9.644, 1.786, 11.754], [6.858, 3.937, 11.512], [9.23, 7.217, 6.023], [3.275, 1.986, 11.433], [7.394, 9.055, 12.304], [4.374, 5.077, 9.81], [9.117, 4.498, 9.106], [0.339, 2.319, 10.782], [4.172, 0.146, 9.065], [2.313, 7.314, 11.544], [8.327, 4.58, 11.643], [9.779, 6.466, 10.685], [0.868, 7.806, 12.141], [9.902, 7.865, 11.452], [7.96, 9.428, 8.303], [1.671, 1.728, 11.433], [7.979, 0.703, 10.169], [6.523, 4.466, 5.811], [3.907, 4.44, 5.674], [3.986, 0.092, 5.92], [8.268, 9.652, 9.824], [1.427, 7.761, 5.845], [8.323, 10.082, 6.876], [7.578, 5.46, 13.814], [2.913, 5.91, 12.085], [5.176, 6.732, 5.912], [1.083, 5.178, 8.498], [6.45, 5.825, 8.03], [5.37, 0.556, 8.059], [6.14, 8.775, 19.332], [3.099, 1.56, 18.973], [7.668, 3.427, 22.821], [0.499, -0.479, 18.986], [7.542, 5.907, 20.544], [9.322, 2.005, 20.864], [7.669, 7.208, 24.2], [0.674, 5.962, 22.618], [4.169, 3.433, 22.83], [5.92, 4.544, 23.104], [4.167, 7.211, 24.206], [9.447, 5.154, 21.004], [5.919, -0.7, 23.112], [0.669, 3.432, 22.83], [9.419, 0.662, 24.593], [5.626, 7.145, 20.239], [2.418, 0.667, 24.6], [4.169, 1.963, 24.224], [5.919, 0.664, 24.59], [0.833, 5.587, 20.297], [7.492, 1.241, 20.525], [8.988, 8.728, 17.341], [2.419, 8.36, 24.637], [2.419, 3.112, 24.643], [3.793, 0.981, 12.658], [8.729, 8.106, 12.612], [9.415, 3.108, 24.642], [0.672, 8.686, 22.82], [4.161, 0.714, 22.637], [7.89, 7.882, 20.176], [2.417, 5.917, 24.584], [3.78, 0.89, 15.623], [7.667, 0.71, 22.635], [5.945, 6.314, 15.55], [3.827, 6.679, 16.637], [5.665, 1.984, 20.624], [4.206, 9.519, 19.147], [3.456, 2.159, 17.067], [8.695, -0.217, 15.304], [4.157, 5.962, 22.62], [9.456, 8.683, 19.336], [0.671, 7.21, 24.205], [5.921, 8.355, 24.632], [2.419, -0.695, 23.118], [7.669, 8.682, 22.814], [5.959, 4.754, 21.008], [7.522, 2.703, 18.942], [4.167, 8.687, 22.82], [2.25, 8.803, 19.228], [0.669, 1.962, 24.225], [3.919, -0.326, 14.045], [9.42, 5.912, 24.572], [4.197, 0.716, 20.422], [9.419, 4.543, 23.104], [2.418, 4.55, 23.109], [4.183, 5.764, 20.514], [9.527, -0.578, 21.008], [5.922, 3.109, 24.643], [10.742, 8.146, 15.408], [2.298, -0.317, 20.9], [5.917, 5.915, 24.571], [0.671, 0.714, 22.638], [7.669, 1.96, 24.221], [2.474, 4.649, 20.997], [6.01, -0.476, 20.926], [9.418, 8.353, 24.63], [0.546, 3.853, 19.211], [0.34, 0.88, 20.533], [9.42, -0.701, 23.113], [2.768, 7.212, 20.299], [7.667, 5.956, 22.616], [9.128, 0.376, 17.147], [0.316, 3.127, 17.903], [6.859, 2.586, 17.576], [8.462, 6.129, 16.071], [2.164, 9.438, 14.681], [5.876, 7.969, 17.431], [3.434, 5.347, 17.47], [3.646, 4.158, 16.544], [9.844, 3.925, 16.971], [5.103, 7.478, 16.216], [7.406, 6.349, 14.914], [10.142, 1.802, 18.307], [7.607, 7.908, 14.813], [7.835, -0.134, 18.912], [8.403, 4.87, 17.269], [4.755, 8.558, 15.255], [8.294, 5.72, 18.708], [5.644, 4.695, 12.234], [1.495, 2.798, 17.035], [9.05, 8.623, 15.521], [5.427, 2.123, 17.623], [1.299, 9.242, 15.914], [2.057, 8.698, 17.139], [4.475, 5.225, 18.584], [0.566, 0.012, 16.325], [7.686, 1.68, 16.668], [0.411, 7.4, 19.502], [2.068, 5.598, 18.033]]}, "run_times": ["melt and quench of 2 cells with the learned potential PET-MAD, 64 runs (171 atoms): 2,592 to 8,457 s each on 4 vCPUs (AMD EPYC, Intel Xeon).", "r²SCAN relaxation, 127 runs (171 atoms): 116 to 1,870 s each on 16 vCPUs (AMD EPYC, Intel Xeon).", "HSE06 single point, 4 runs (171 atoms): 499 to 594 s each on 16 vCPUs (AMD EPYC)."]}